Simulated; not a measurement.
{"formula": "Mg2CoIr5B2", "space_group": "P4/mbm", "property": "dilute substitutional solute", "of": {"solute": "O", "on_the_site_of": "B"}, "method": {"name": "r²SCAN supercell, relaxed in a fixed cell and corrected for its strain", "program": "dft", "known_error": "In pure non-magnetic metals, plain r²SCAN missed 22 measured heats of solution by 0.13 eV on average and up to 0.5, 32 changes of volume by 0.6 Å³ and up to 3.8, with transition metals' the worst, and 18 bindings with a vacancy by 0.07 eV and up to 0.2, and all three heats at saturation were 0.3 to 0.7 eV too high; no compound was checked; no magnet was checked in this functional."}, "notes": ["One atom of O took the place of one of B in an antiferromagnetic supercell of 80 atoms that repeats every 11.0 Å, and the atoms were relaxed in the fixed cell.", "The values leave out spin–orbit coupling.", "The remaining notes are on the crystal's structure and ground state.", "r²SCAN can give a metal moments that are too large, or that the real one lacks, and can choose the wrong order."], "values": {"replaces": "B", "heat_of_solution_from_its_element_eV": 0.99, "chemical_potential_of_the_replaced_atom_for_that_heat_from_its_element_eV": -1.11, "heat_of_solution_at_saturation_eV": 5.88, "change_of_volume_Å3_per_solute_atom": 2.4}, "structure": {"cell": {"a": 9.376, "c": 2.908}, "sites": [["Mg", "4g", 0.1764, 0.6764, 0], ["Co", "2a", 0, 0, 0], ["Ir", "2c", 0, 0.5, 0.5], ["Ir", "8j", 0.0713, 0.2144, 0.5], ["B", "4g", 0.3735, 0.8735, 0]], "relaxed_in": "r²SCAN", "starting_structure": "a calculated one from the Materials Project"}, "ground_state": {"method": "r²SCAN", "program": "dft", "energy_above_hull_meV_per_atom": 0, "magnetic_order": "antiferromagnetic"}, "notes_on_the_results": {"notes": ["Its heat of solution on B is 0.99 eV, counted from O₂ molecules. That is for the growth of the host that favours the solute most, with a chemical potential, counted from the element at 0 K, of −1.11 eV for B, in equilibrium with elemental Co, solid Mg₂Ir₃ from the Materials Project and solid MgIr₃ (structure by analogy). At saturation the heat on B is 5.88 eV, with chemical potentials, counted from the elements at 0 K, of −4.38 eV for O and −0.61 eV for B, in equilibrium with elemental Co, elemental Ir and solid MgO from the Materials Project. The higher the heat at saturation, the less dissolves there. The other elements' sites weren't calculated, and may be cheaper.", "Relaxing moves the nearest atoms: 6 Ir by 0.04 Å outwards. The O ends 1.02 Å off the site, and as nearest neighbours has 1 Mg at 1.88 Å and 4 Ir at 2.12 Å. By the cell's stress and the host's bulk modulus, each atom of O would swell the crystal by 2.4 Å³, or 18% of a mean atom's volume. The O itself has next to no moment. The cell has a net moment of 0.11 μB.", "No site between the atoms was calculated. The cell was relaxed again after the O had been pushed 0.3 Å off its place, so that no symmetry could hold it. That gained no more than 0.02 eV. A lower form may still have been missed. Zero-point motion and the entropy of vibrations are left out."]}, "run_times": {"this_property": ["Choice of a supercell: 1 s on 16 vCPUs (AMD EPYC).", "r²SCAN single point (40 atoms, 288 k-points, spin-polarised): 81 s on 16 vCPUs (AMD EPYC).", "r²SCAN single point, 3 runs (spin-polarised): from 61 s (40 atoms, 288 k-points) to 6.5 min (80 atoms, 144 k-points) on 16 vCPUs (AMD EPYC), summing to 9.2 min.", "r²SCAN relaxation in a fixed cell, 3 runs (80 atoms, 3×3×3 k-mesh, spin-polarised): from 3.3 min (4 steps) to 7.9 min (6 steps) on 16 vCPUs (AMD EPYC), summing to 17 min.", "Together these used 7.3 vCPU-hours.", "Its runs, timed or not, include those on the perfect crystal, but not any shared ones behind its elements' energies and its competing phases."]}}